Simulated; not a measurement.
{"formula": "Ag2W2O7", "space_group": "P-1", "property": "point defect", "of": {"defect": "O vacancy", "site": ["O", "2i", 0.1654, 0.5052, 0.6983]}, "method": {"name": "DD-RSH-CAM supercell at one k-point, with the atoms held where r²SCAN left them after a search in PBEsol, and corrected for its size", "program": "VASP 6.6.1, with our DFT code for the band gap and the permittivities, and pydefect 0.10.1 for the correction", "known_error": "Seven anion vacancies' levels were 0.2 eV from measured ones on average."}, "notes": ["The remaining notes are on the crystal's structure and ground state.", "r²SCAN puts Cu's and Ag's filled d levels too high, so such a compound's gap is typically 0.8 to 1.5 eV too narrow, and can close."], "caution": "Some of these results are doubtful; see the notes after them.", "values": {"host_band_gap_eV": 3.98, "stable_charges": [2, 0], "further_charges_may_be_stable": true, "transition_levels": [{"charges": "+2/0", "above_valence_band_eV": 2.83, "below_conduction_band_eV": 1.15}]}, "structure": {"cell": {"a": 6.014, "b": 7.084, "c": 7.605, "alpha": 72.55, "beta": 85.53, "gamma": 76.52}, "sites": [["Ag", "2i", 0.2212, 0.2132, 0.2452], ["Ag", "2i", 0.2237, 0.835, 0.539], ["W", "2i", 0.2321, 0.2465, 0.7239], ["W", "2i", 0.2254, 0.7906, 0.046], ["O", "2i", 0.0733, 0.7865, 0.2954], ["O", "2i", 0.1075, 0.1426, 1.0018], ["O", "2i", 0.1654, 0.5052, 0.6983], ["O", "2i", 0.2771, 0.5361, 0.0686], ["O", "2i", 0.2987, 0.9016, 0.8046], ["O", "2i", 0.3424, 0.2271, 0.5051], ["O", "2i", 0.482, 0.816, 0.1536]], "relaxed_in": "r²SCAN", "starting_structure": "a measured one from the Crystallography Open Database"}, "ground_state": {"method": "r²SCAN", "program": "our DFT code", "energy_above_hull_meV_per_atom": 0, "magnetic_order": "none"}, "notes_on_the_results": {"notes": ["Charges from +2 to 0 were calculated, in a supercell of 88 atoms whose images lie 10.1 Å apart. There, at one mean-value k-point, away from Γ, VASP relaxed seven defect structures with PBEsol, and then, with r²SCAN, the best at each charge that the defect held. A relaxation stops, often at its first step in the second functional, once it is predicted to gain under 4 meV more in the first or 8 meV in the second, and that gain is counted. One that runs out of steps may have up to 50 meV left. The size correction (after Kumagai and Oba) uses a static permittivity of 10 to 21 by axis. Of three sites it is on the one that is lowest at a charge of +2, by 0.74 and 1.17 eV in PBEsol. Its other charges were started only there, and on another site its levels may differ. Of the seven sites that O has, only three were calculated.", "VASP then ran DD-RSH-CAM on three of the defect's structures and on the perfect cell, with the atoms held. Those are the states that were stable in r²SCAN or might become so, and the hybrid hasn't tested any other charge. The valence-band top is the perfect cell's highest level, moved by r²SCAN's step from its k-point to the true top, and the gap of 4.0 eV is DD-RSH-CAM's by our DFT code. These values leave out spin–orbit coupling, which narrows the ground state's gap by 0.03 eV. DD-RSH-CAM's share of exact exchange falls from 100% at short range to 20% at long range, which is the inverse of the crystal's electronic permittivity, and is half way between at 0.3 Å. Where a band edge is made of d levels whose shell isn't full, DD-RSH-CAM's gap can be far too wide: by 1 to 3 eV in the monoxides from MnO to NiO (Liu et al., 2020, J. Phys.: Condens. Matter 32, 015502). In our tests it is 0.7 eV too wide in TiO₂, whose shell is empty, and in LiCoO₂, whose cobalt has no moment, it is 6.5 eV where HSE06 gives 4.2.", "As the Fermi level rises through the gap, the defect's charge goes from +2 to 0. (+2/0) lies 2.83 eV above the valence-band top and 1.15 eV below the conduction-band bottom. It takes more than one electron at once, but there the charge +1 lies 0.06 eV higher, so near that a negative U isn't shown. No negative state was found to be stable in the gap.", "Counting from the valence-band top, the study from r²SCAN's energies, in HSE06's gap of 2.9 eV, has (+2/0) at 1.91 eV. That puts (+2/0) 0.94 eV below HSE06's conduction-band bottom.", "At a charge of +2, its nearest W (at first 1.74 Å away) moves about 0.65 Å outwards. At a charge of 0, its nearest W (at first 1.74 Å away) moves about 0.65 Å outwards.", "At a charge of +2, DD-RSH-CAM leaves a force of 0.9 eV/Å, net of any in the perfect cell, on an atom, so that state might gain up to some tenths of an eV by relaxing.", "No run was made at a negative charge, since the search stops where PBEsol shows no level of the defect's own for more electrons, so such a state isn't ruled out.", "The remaining notes are on the crystal's structure and ground state.", "The crystal's relaxation moved far from the starting structure."]}, "run_times": {"this_property": ["Our DFT code, r²SCAN DFPT permittivity and Born charges with their ground state (22 atoms, 60 k-points, further k-points of its own for the field's response): 8 s on one H100 GPU.", "Our DFT code, RPA@r²SCAN dielectric matrix at one q-point with its ground state (22 atoms, 2 k-points, 1,254 empty bands, 150 eV screening cutoff): 21 s on 16 vCPUs (AMD EPYC).", "Our DFT code, DD-RSH-CAM single point (22 atoms, 36 k-points): 2.2 min on 16 vCPUs (AMD EPYC).", "Our DFT code, DD-RSH-CAM's screened stand-in single point with band energies (22 atoms, 36 k-points, bands at 1 k-point): 5.0 min on 16 vCPUs (AMD EPYC).", "Our DFT code, r²SCAN single point (22 atoms, 36 k-points): 13 s on 4 vCPUs (Intel Xeon 6975P-C).", "Our DFT code, HSE06 single point with band energies (22 atoms, 36 k-points, bands at 1 k-point): 2.8 min on 16 vCPUs (AMD EPYC).", "Our DFT code, r²SCAN single point with band energies (22 atoms, 72 k-points, bands at 4 k-points): 19 s on 4 vCPUs (AMD EPYC 9R45).", "Our DFT code, r²SCAN DFPT Γ-point phonons, permittivity and Born charges with their ground state (22 atoms, 60 k-points, further k-points of its own for the field's response): 10 s on one H100 GPU.", "pydefect, finite-size charge corrections, 10 runs: 2 to 3 s each on 4 vCPUs, summing to 22 s.", "Its runs, timed or not, include those on the perfect crystal, and the semilocal search for the defect's structures."]}}